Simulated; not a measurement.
{"formula": "Pd2GeSi", "space_group": "P2_1/m", "property": "band gap", "method": {"name": "HSE06, without phonons or spin–orbit coupling", "program": "dft", "known_error": "In our tests HSE06 closed several narrow gaps, of up to 0.3 eV, and an optical one of 0.75 eV. A zero can also be false where the real crystal has a lower symmetry."}, "values": {"band_gap_eV": 0.0}, "structure": {"cell": {"a": 5.667, "b": 3.506, "c": 6.228, "beta": 90.1}, "sites": [["Pd", "2e", 0.001, 0.25, 0.2038], ["Pd", "2e", 0.4933, 0.25, 0.3187], ["Ge", "2e", 0.3185, 0.25, 0.9227], ["Si", "2e", 0.8178, 0.25, 0.5723]], "relaxed_in": "r²SCAN", "starting_structure": "a calculated one from the Open Quantum Materials Database"}, "ground_state": {"method": "r²SCAN", "program": "dft", "energy_above_hull_meV_per_atom": 48, "band_gap_eV": 0.0, "magnetic_order": "none"}, "run_times": {"this_property": ["HSE06 single point with band energies (8 atoms, 128 k-points, bands at 6 k-points): 23 s on 16 vCPUs (AMD EPYC)."]}}